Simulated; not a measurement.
{"formula": "V2FePd", "space_group": "P4/mmm", "property": "magnetocrystalline anisotropy and orbital moments", "method": {"name": "r²SCAN with spin–orbit coupling, in the projected form, by second variation, summed by tetrahedra", "program": "dft", "known_error": "On 20 ferromagnetic metals in our tests, given their measured structures and orders, it had the measured easy direction for 16 and the anisotropy constant within a factor of two for 10, but another order can reverse its sign. r²SCAN has no unique form for spins that can tilt. On 60 random magnets with small cells, in the DFT code but with smearing, older PAW data and coarser k-meshes, the spin–orbit part in its multicollinear form, which we trust less, differed from the projected form's by a median of 21%, and had the other sign for 6. In the projected form, second variation came within 10% of self-consistent runs for 56 of the 58 of those that had both."}, "notes": ["In the calculated order, spins are opposed in all of the Fe–Fe pairs at 2.71 Å and in none at 3.83 Å. The real crystal's pattern can be another.", "The anisotropy is for 0 K, and includes the dipolar energy. We haven't tested the orbital moments against measurements.", "The remaining notes are on the crystal's structure and ground state.", "r²SCAN puts the magnetic metals Cr, Fe and Co too low in energy beside many of their compounds, so one that has been made can seem unstable, most of all where that element is among its competing phases.", "r²SCAN can give a metal moments that are too large, or that the real one lacks, and can choose the wrong order."], "caution": "The crystal's structure or ground state is in some doubt; see the notes after the results.", "structure": {"cell": {"a": 2.709, "c": 7.026}, "sites": [["V", "2g", 0, 0, 0.2221], ["Fe", "1c", 0.5, 0.5, 0], ["Pd", "1d", 0.5, 0.5, 0.5]], "relaxed_in": "r²SCAN", "starting_structure": "a calculated one from the Alexandria database"}, "values": {"anisotropy_constant_MJ_per_m3": -0.014, "anisotropy_energy_meV_per_magnetic_atom": -0.0044, "easy_plane_at_right_angles_to": "c", "direction_is_clear_of_the_k_point_error": true, "orbital_moments_μB": {"spins along c": {"Fe": 0.027}, "spins along a": {"Fe": 0.02}}}, "ground_state": {"method": "r²SCAN", "program": "dft", "energy_above_hull_meV_per_atom": 135, "magnetic_order": "antiferromagnetic", "kind_of_order_is_decided_in_this_method": false}, "notes_on_the_results": {"notes": ["Spin–orbit coupling is added to the collinear state by second variation. In r²SCAN the spin moments within atomic spheres are Fe ±1.46 μB.", "The spins lie in the plane at right angles to c. Along c they cost 0.0044 meV per magnetic atom more, so K = −0.0136 MJ/m³, to within about 0.0023 from the k-points and how they are summed.", "In meV per magnetic atom, the energy along a less that along c is made of −0.0161 from spin–orbit coupling in second variation with smearing, +0.0015 from removing the smearing and +0.0103 from the dipolar fields between the atoms (without a sample's shape). Half the change in each element's spin–orbit energy is V −0.0009, Fe −0.0251, Pd +0.0111. That splits what two elements cause together equally between them, and would add up to the first part if second order were exact.", "Orbital moments are means over a site's atoms, projected on orthogonalised (Löwdin) atomic orbitals, in second variation, and positive where parallel to the atom's spin.", "The dipolar part is summed over the spin density of the run without spin–orbit coupling. It leaves out each atom's field on itself, taking an atom to be all the points that lie nearest to it. With touching spheres as the atoms, it would be +0.0093 meV per magnetic atom, in place of +0.0103.", "In its projected form, r²SCAN sees the spin density only along the direction that is being tested, so a tilt of the spins away from that direction has no exchange field.", "The finest k-mesh has 4,096 points. The directions' energies are summed on it by tetrahedra, which have no smearing but converge more slowly with the k-mesh. The density, the spin and orbital moments and the elements' shares have a Gaussian smearing of 0.1 eV. The PAW data and the cutoff, of 561 eV, are the defaults of the DFT code.", "The remaining notes are on the crystal's structure and ground state.", "The magnetic order is undecided, since the lowest states are too close to rank with confidence."]}, "run_times": {"this_property": ["r²SCAN single point (8 atoms, 512 k-points, spin-polarised): 65 s on 4 vCPUs (Intel Xeon).", "NumPy and SciPy, dipolar sum over the spin density: 8 s on 4 vCPUs (Intel Xeon).", "r²SCAN single point with force-theorem magnetic anisotropy, continued from the converged state, 2 runs (8 atoms, 512 k-points, spin-polarised): 2.5 min and 10 min (4,096-point k-mesh for the non-self-consistent bands) on 4 vCPUs (Intel Xeon).", "Together these used 56 vCPU-minutes."]}}